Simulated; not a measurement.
{"formula": "YCu4Ge2", "space_group": "P4_2/mnm", "property": "electric field gradients and quadrupole couplings", "method": {"name": "r²SCAN", "program": "dft", "known_error": "In our tests on 74 crystals, 83 quadrupole couplings of various elements lay typically 10% from the measured ones, and within 25% four times in five, though small ones can be far off."}, "caution": "Some of these results are doubtful; see the notes after them.", "values": {"sites": null}, "structure": {"cell": {"a": 7.351, "c": 3.908}, "sites": [["Y", "2a", 0, 0, 0], ["Cu", "8i", 0.1512, 0.5901, 0], ["Ge", "4f", 0.284, 0.284, 0]], "relaxed_in": "r²SCAN", "starting_structure": "a calculated one from the Alexandria database"}, "ground_state": {"method": "r²SCAN", "program": "dft", "energy_above_hull_meV_per_atom": 42, "magnetic_order": "none"}, "notes_on_the_results": {"notes": ["The gradients are for atoms at rest. Vzz is the tensor's principal value of largest size, in 10²¹ V/m², and η its asymmetry. C_Q is the size of eQVzz/h, for ⁶³Cu, which has spin 3/2 and Q = −220 mb (Stone, IAEA, INDC(NDS)-0833, 2021). None is given as a value, since a gradient at Cu didn't settle.", "The gradient at Cu didn't settle, since its Vzz of about +0.47 changes by 0.16 on a coarser mesh of k-points.", "Vzz at other sites: Y −2.07, Ge −6.50.", "At another element's site that isn't called unsure, a coarser mesh of k-points may change the gradient by up to a quarter, or by 0.04 × 10²¹ V/m² where it is small."]}, "run_times": {"this_property": ["r²SCAN single point with electric field gradients (14 atoms, 882 k-points): 12 s on 16 vCPUs (AMD EPYC).", "r²SCAN single point with electric field gradients (14 atoms, 400 k-points): 31 s on 4 vCPUs (AMD EPYC).", "Together these used 5.3 vCPU-minutes."]}}